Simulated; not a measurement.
{"formula": "ZrI2Br", "space_group": "Ama2", "property": "plasma frequency and Fermi velocity", "method": {"name": "r²SCAN+rVV10", "program": "The DFT code and BoltzTraP2 26.3.1", "known_error": "In our tests on 28 metals, its plasma frequencies missed the measured ones by 13% in the median and were mostly too high, most of all in the magnets Fe and FeSn, at 1.7 and 2.6 times the measured."}, "notes": ["BoltzTraP2 interpolated the bands from 1188 irreducible k-points. The sums over the Fermi surface are at 300 K, without spin–orbit coupling. The plasma frequency is Drude's, unscreened. All electrons are taken to have one mean free path λ, which isn't calculated. Correlations that make electrons heavier are left out.", "These are the figures of the magnetic order that is given, and can change much with that order.", "The remaining notes are on the crystal's structure and ground state.", "Without a U, r²SCAN+rVV10 can turn an insulating oxide or halide with moments into a metal.", "r²SCAN+rVV10 can give a metal moments that are too large, or that the real one lacks, and can choose the wrong order."], "caution": "Some of these results are doubtful; see the notes after them.", "structure": {"cell": {"a": 6.42, "b": 7.265, "c": 12.362}, "sites": [["Zr", "4a", 0, 0, 0], ["I", "4b", 0.25, 0.1701, 0.1676], ["I", "4b", 0.25, 0.1663, 0.4945], ["Br", "4b", 0.25, 0.1436, 0.844]], "relaxed_in": "r²SCAN+rVV10", "starting_structure": "a calculated one from the Open Quantum Materials Database"}, "values": {"plasma_frequency_eV": 0.73, "rms_fermi_velocity_1e5_m_per_s": 2.48, "resistivity_times_mean_free_path_1e-16_ohm_m2": 288, "lowest_plasma_frequency_eV": 0.24, "highest_plasma_frequency_eV": 1.19, "resistivity_times_mean_free_path_along_best_axis_1e-16_ohm_m2": 135, "resistivity_times_mean_free_path_along_worst_axis_1e-16_ohm_m2": 969}, "ground_state": {"method": "r²SCAN+rVV10", "program": "dft", "energy_above_hull_meV_per_atom": 10, "magnetic_order": "antiferromagnetic", "kind_of_order_is_decided_in_this_method": false}, "notes_on_the_results": {"notes": ["The plasma frequency is 1.19 eV along a, 0.37 along b and 0.24 along c, with a root mean square of 0.73. On their own k-mesh, these sums have 0.12 states per eV and atom at the Fermi level.", "The resistivity times λ is 135 × 10⁻¹⁶ Ω m² along a, 509 along b and 969 along c, with a harmonic mean of 288.", "In this method it has few carriers, whose number rests on a slight overlap of the bands, so these figures are only rough.", "The remaining notes are on the crystal's structure and ground state.", "The magnetic order is undecided, since the lowest states are too close to rank with confidence."]}, "run_times": {"this_property": ["r²SCAN+rVV10 single point with band energies, 11 runs (16 atoms, 150 k-points, spin-polarised): from 73 s (bands at 36 k-points) to 6.8 min (bands at 448 k-points) on 16 vCPUs, summing to 36 min.", "BoltzTraP2, band interpolation and Boltzmann transport, 5 runs (16 atoms, 16 bands): from 3 s (192 irreducible k-points) to 10 s (1,188 irreducible k-points) on 4 vCPUs, summing to 30 s.", "Together these used 9.7 vCPU-hours."]}}